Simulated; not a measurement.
{"formula": "Cs2NaVO4", "space_group": "P2_1/m", "property": "effective masses", "method": {"name": "r²SCAN without spin–orbit coupling or phonons, as the bare bands' conductivity masses, averaged over each edge's carriers at 300 K", "program": "The DFT code and BoltzTraP2 26.3.1"}, "notes": ["A carrier's mass is the harmonic mean over directions.", "The distance to the next band is the least at one k-point, among the states within 0.1 eV of the edge.", "Coordinates of k are in the reciprocal axes of the conventional cell.", "The remaining notes are on the crystal's structure and ground state.", "In a chromate or an alkali metal's vanadate, the gap in r²SCAN can be too wide, as four were by 15 to 23% in our tests."], "caution": "Some of these results are doubtful; see the notes after them.", "structure": {"cell": {"a": 6.054, "b": 6.164, "c": 8.32, "beta": 92.99}, "sites": [["Cs", "2e", 0.1545, 0.25, 0.1829], ["Cs", "2e", 0.6996, 0.25, 0.4883], ["Na", "2e", 0.6291, 0.25, 0.9743], ["V", "2e", 0.2063, 0.25, 0.7594], ["O", "2e", 0.1987, 0.25, 0.5538], ["O", "2e", 0.9403, 0.25, 0.8229], ["O", "4f", 0.3462, 0.0251, 0.8328]], "relaxed_in": "r²SCAN", "starting_structure": "a measured one from the Crystallography Open Database"}, "values": {"electron_mass_mₑ": 3.5, "electron_masses_by_direction_mₑ": {"at 8° from [101]": 2.9, "along b": 3.4, "at 9° from [10−1]": 4.5}, "electron_density_of_states_mass_mₑ": 4.9, "effective_density_of_conduction_states_at_300_K_per_cm3": 2.7e+20, "conduction_bottom_at": "near k = (0.48, 0.44, 0.03)", "distance_to_the_next_conduction_band_eV": 0.0, "hole_mass_mₑ": 8.2, "hole_masses_by_direction_mₑ": {"along b": 4.9, "at 7° from the normal to the bc plane": 8.5, "at 7° from c": 24}, "hole_density_of_states_mass_mₑ": 14, "effective_density_of_valence_states_at_300_K_per_cm3": 1.3e+21, "valence_top_at": "zone-boundary point k = (0.5, 0, −0.5)", "distance_to_the_next_valence_band_eV": 0.0}, "ground_state": {"method": "r²SCAN", "program": "dft", "energy_above_hull_meV_per_atom": 0, "magnetic_order": "none"}, "notes_on_the_results": {"on_the_method": {"known_error": "We have no test on bands as narrow as its electrons' and holes', whose masses depend strongly on the functional, and whose real carriers often hop as small polarons."}}, "run_times": {"this_property": ["r²SCAN single point with band energies, 5 runs (16 atoms, 36 k-points): from 10 s (bands at 65 k-points) to 18 s (bands at 282 k-points) on 16 vCPUs (AMD EPYC), summing to 73 s.", "r²SCAN single point with band energies (16 atoms, 36 k-points, bands at 2 k-points): 9 s on 4 vCPUs (AMD EPYC).", "BoltzTraP2, band interpolation and Boltzmann transport (16 atoms, 10 bands, 362 irreducible k-points): 6 s on 4 vCPUs (AMD EPYC).", "Together these used 20 vCPU-minutes."]}}